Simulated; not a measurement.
{"formula": "Ba3ZnSb2O9", "space_group": "P6_3/mmc", "property": "Mössbauer parameters", "of": {"nucleus": "121Sb"}, "method": {"name": "r²SCAN", "program": "dft", "known_error": "In our tests its isomer shifts missed 16 measured ones by 0.5 mm/s on average, and its quadrupole couplings missed 83 measured ones of various elements, three of them Sb's, by 10% in the median."}, "notes": ["The parameters are for atoms at rest. Velocities are for the γ ray of 37.13 keV. The coupling is eQVzz, for the ground level's tabulated quadrupole moment Q of −543 mb (Stone, IAEA, INDC(NDS)-0833, 2021).", "The isomer shift is against InSb, from the density at the nucleus by a straight line that is fitted to the measured shifts of 16 sites. In our tests that line put InSb itself at +0.47 mm/s, and not at zero. How well it ranks similar crystals hasn't been tested.", "Spin–orbit coupling is left out, which can move the gradients at and beside Sb. In our tests it moved some heavy elements' by next to nothing, and Bi's in Bi₂Se₃ by over half.", "The remaining notes are on the crystal's structure and ground state.", "The gap in r²SCAN is typically 20 to 30% too narrow, by our tests."], "structure": {"cell": {"a": 5.865, "c": 14.493}, "sites": [["Ba", "2b", 0, 0, 0.25], ["Ba", "4f", "1/3", "2/3", 0.088], ["Zn", "2a", 0, 0, 0], ["Sb", "4f", "1/3", "2/3", 0.6516], ["O", "6h", 0.5185, 0.037, 0.25], ["O", "12k", 0.1693, 0.3386, 0.5841]], "relaxed_in": "r²SCAN", "starting_structure": "a measured one from the Crystallography Open Database"}, "values": {"sites": {"Sb": {"isomer_shift_mm_per_s": 7.59, "quadrupole_coupling_mm_per_s": -0.77, "Vzz_1e21_V_per_m2": 1.76, "asymmetry": 0, "Vzz_axis": "along c"}}}, "ground_state": {"method": "r²SCAN", "program": "dft", "energy_above_hull_meV_per_atom": 0, "magnetic_order": "none"}, "notes_on_the_results": {"notes": ["By Löwdin's projections, Sb's valence shell holds 0.96 s and 1.83 p electrons, of which the p orbital along the axis of Vzz holds 0.61 electrons, and the two across it 0.61 each on average. These counts move charge from anions to cations, so they compare only between sites with like neighbours, and to about 0.03 electron. In our tests an imbalance of under 0.2 electron followed the gradient poorly. In a few test crystals an s electron was worth about −19 mm/s of shift, and a p electron +1."]}, "run_times": {"this_property": ["r²SCAN single point with electric field gradients (30 atoms, 147 k-points): 8 s on 16 vCPUs (AMD EPYC).", "r²SCAN single point (30 atoms, 147 k-points): 13 s on 16 vCPUs (AMD EPYC).", "Together these used 5.6 vCPU-minutes."]}}